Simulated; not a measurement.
{"formula": "SrCoTeO5", "space_group": "C2/c", "property": "refractive index and optical absorption", "method": {"name": "r²SCAN+U by independent particles, moved to HSE06's gap, without excitons, local fields, phonons or spin–orbit coupling", "program": "dft", "known_error": "We have no test on magnets, and in our tests on 54 other crystals with direct gaps over 1.2 eV, it missed the refractive index measured below the gap by 3% on average."}, "notes": ["In a magnet one shift for all transitions is crude, and those within an ion's own shell, which colour many such crystals, are missing. If p, d or f levels of Te form a band edge, spin–orbit coupling mixes them, which can brighten a weak or forbidden transition, though not one that parity forbids, and can shrink the spread between polarisations.", "The onsets share the error of HSE06's gap. In our tests on 44 magnetic insulators of 3d metals, HSE06 missed the measured gap, mostly an edge of absorption, by 0.7 eV on average, and was usually too wide.", "The remaining notes are on the crystal's structure and ground state.", "In our tests on oxides, the gap in r²SCAN with a U missed measured ones by 0.5 eV on average, and was about as often too wide as too narrow.", "r²SCAN+U can choose the wrong magnetic order, or give one to a crystal that really has none."], "values": {"refractive_index_at_long_wavelengths": 1.89, "electronic_permittivity": 3.57, "refractive_index_at_589_nm": 1.94, "refractive_index_at_589_nm_by_polarisation": {"at 16° from c": 1.9, "at 38° from a": 1.94, "along b": 1.96}, "birefringence_at_long_wavelengths": 0.053, "birefringence_at_589_nm": 0.06, "abbe_number": 25, "onset_of_direct_absorption_at_1_per_μm_eV": 3.56, "onset_above_band_gap_eV": 0.8, "onset_of_direct_absorption_at_10_per_μm_eV": 4.33, "direct_absorption_at_589_nm_per_μm": 0, "efficiency_of_an_ideal_solar_cell_0.5_μm_thick_by_direct_absorption_percent": 1.6}, "structure": {"cell": {"a": 6.758, "b": 9.449, "c": 7.413, "beta": 112.81}, "sites": [["Sr", "4e", 0, 0.3336, 0.25], ["Co", "4e", 0, 0.6893, 0.25], ["Te", "4a", 0, 0, 0], ["O", "4e", 0, 0.0661, 0.25], ["O", "8f", 0.0944, 0.1889, 0.5863], ["O", "8f", 0.2056, 0.4471, 0.9244]], "relaxed_in": "r²SCAN+U (U = 2.3 eV on Co)", "starting_structure": "a calculated one from the Alexandria database"}, "ground_state": {"method": "r²SCAN+U", "program": "dft", "energy_above_hull_meV_per_atom": 2, "magnetic_order": "antiferromagnetic"}, "notes_on_the_results": {"notes": ["Every transition is moved up by 0.84 eV, which makes the least direct gap 2.80 eV, as in HSE06. The band gap in HSE06 is 2.77 eV, and without phonons nothing is absorbed between the two.", "The transition across r²SCAN+U's least direct gap is forbidden or nearly so: its Kane energy 2|p|²/m is under 0.01 eV. The first transition at that point whose mean Kane energy is 1 eV or more lies 1.98 eV higher.", "Direct absorption that is under 1 per μm, but can still matter in a thick piece, begins at the least direct gap of 2.80 eV.", "Some polarisation reaches 1 per μm at 3.35 eV, and at 3.79 eV all of them do, a spread of 0.44 eV. The first polarisation lies along b and the last at 37° from a, 90° apart.", "Sunlight (AM1.5G) offers 3.4 mA/cm² above the band gap of 2.77 eV, of which a film 500 nm thick on a mirror, with no reflection at its front, absorbs 0.7. With only the radiative loss of a perfect absorber with that gap, a film's efficiency would be 1.6%."]}, "run_times": {"this_property": ["HSE06 single point with band energies (32 atoms, 3×3×3 k-mesh, bands at 8 k-points, spin-polarised): 77 s on 32 vCPUs (AMD EPYC).", "r²SCAN+U single point with independent-particle optics, 2 runs (32 atoms, 90 k-points, spin-polarised): 69 s (1 k-point for the optics, 86 empty bands) and 52 min (134 empty bands) on 16 vCPUs (AMD EPYC).", "Together these used 15 vCPU-hours."]}}